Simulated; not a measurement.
{"property": "formation energy and charge levels of a defect in a 2D semiconductor or insulator", "host": "monolayer GeS (puckered)", "formula": "GeS", "defect": "H on a site of S", "symbol": "H_S", "series": ["Atoms on a site of S, in monolayer GeS, with what is put in changing", "Monolayers with H on the site of an anion, with the host changing"], "method": "Plane-wave PAW DFT in our DFT code, on a free-standing monolayer that repeats only in its plane, with no symmetry and no vibrations. r²SCAN+rVV10 made 88 rough relaxations in a cell of 48 sites at one k-point, from different sites, remade bonds, random moves and net spins, and from the lowest neutral shapes among 120 relaxations in a learned potential. The search had no starts from the learned potential PET-MAD. In 3,051 other cases its starts gave a neutral form over 0.1 eV (4% of a typical gap) below the other first starts' in 1.0%, and such a form of another defect in 2.4%. That test covered only neutral states. r²SCAN+rVV10 relaxed the lowest few at each charge in the main cell of 100 sites at Γ, and HSE06, which has no dispersion here, relaxed the lowest few of those, and each charge's shape at the next. r²SCAN+rVV10 also tried HSE06's lowest. rev-vdW-DF2 relaxed only r²SCAN+rVV10's lowest, or failing that HSE06's. Each of these three functionals has its own lattice, which is held. Forces were brought under 0.025 eV/Å. The charges from −2 to +2 were tried. The screened hybrid is a single point on HSE06's structure. It is r²SCAN with a share of exact exchange that follows the sheet's calculated screening, from 12% at short range to 100% at long range. Spin–orbit coupling is only in the values that name it, which are single points with any moment along the normal. Each listed charge's lowest state in the main cell was tested by our DFT code's search for lower electronic states. A charged cell is corrected to a lone defect by our own form of the dielectric-slab correction (after Komsa and others, Phys. Rev. X 4, 031044), with r²SCAN+rVV10's static polarisabilities and the far atoms' potentials.", "lab_check_and_known_error": "This kind missed its lab check for levels, sites and ionisation energies, and passed it for the type of doping. The levels were measured by tunnelling in Mo and W dichalcogenides on substrates, while these sheets are free, and are themselves uncertain by 0.1 to 0.35 eV. With spin–orbit shifts added, HSE06's one-electron levels missed 21 measured depths by 0.30 eV on average (14% of the gap, against a mark of 10%), mostly by being shallower, and ordered 87% of clearly different pairs rightly. Its charge transition levels missed 12 by 0.29 eV (15%), the screened hybrid's by 0.27 (14%), and both ordered only 55% rightly. HSE06 had the measured type of doping in 24 of 26 cases, and the site, shape or spin in 10 of 14, some of them measured on thicker crystals, and two hosts' ionisation energies missed by 3% on average. Before doubtful measurements were set aside those were 25 of 29, 10 of 15 and, for three hosts, 6%. No formation energy was checked against a measurement. In r²SCAN+rVV10, and mostly in Mo and W dichalcogenides, a cell about twice as large moved formation energies and levels by 0.02 eV on average (under 1% of the mean energy or gap), though a shallow carrier's can move by 0.2. In that functional VASP repeated 49 formation energies to 0.02 eV on average (0.7% of their mean size), and 99 levels to under 0.01 eV (0.3% of the gap). In 59 cases from across this kind, a search with three times the starts found an HSE06 state that was over 0.1 eV lower (4% of a typical gap) at 10 of 195 charges, by up to 0.85 eV, though at none in a Mo or W dichalcogenide.", "definitions": "A defect counts as named while its guests stay near their sites and no other atom leaves its own by most of a bond. Other defects of the same atoms, such as swaps, weren't searched in full. Charge transition levels are thermodynamic, between the lowest shapes and spins found at each charge, and include the weakly screened energy of charging a sheet in vacuum. Of the band gaps, only the screened hybrid's and G₀W₀'s have that energy too, so a level just beyond another method's edge (a negative depth) can be inside a free sheet's gap. The screened hybrid's depths can be a few tenths of an eV too large, as its gap is mostly wider than G₀W₀'s and lacks spin–orbit coupling. A substrate or a dielectric would narrow the gap, and make donors and acceptors shallower. A carrier spreads over the cell if its mean weight on the outer half of the atoms is over 60% of that on all. A charge that is only such a carrier isn't counted, and a method that doesn't hold a charge has no value for its levels. A defect that is positive at mid-gap acts as a donor, and one that is negative as an acceptor, while a neutral one may still be a deep trap. There two charges are given where a level lies within 0.1 eV, and a neutral defect's spread carrier counts as given up. The screening length is 2π times the in-plane polarisability. One-electron levels are Kohn–Sham eigenvalues above that method's valence band, aligned by the far atoms with no charge correction. They're among the ten bands on either side of the last filled one, less those that spread over the cell. Without spin or spin–orbit coupling each holds two electrons. HSE06's solid reservoirs have r²SCAN+rVV10's cells, which are scaled to its own minimum unless they hold layers, chains or molecules. In a limit that is rich in one of the host's elements, the monolayer sets the other's, and no further compound is considered. A method in which the monolayer is unstable against its elements has no such limits. Heights count from the bent sheet, and nearest atoms are in Å from the defect's middle, with z along the normal. Moments are Hirshfeld's. A small v is a vacancy.", "notes": ["H_S(-1) is counted, in r²SCAN+rVV10 and the runs that start from it, with another shape. There: One Ge lies 0.54 Å inwards and 0.91 Å sideways from a site of Ge, with 2 S at 2.43 and 2.45 Å and 1 Ge at 2.71 Å. One H lies 0.39 Å outwards and 1.01 Å sideways from a site of S, with 1 Ge at 1.59 Å. From it, that site's other neighbours are 1 Ge at 3.20 Å. Those two sites are 2.40 Å apart. The sheet bends by 0.4 Å across the cell.", "H_S(-1) ended with another shape in rev-vdW-DF2 than it started with.", "H_S(-2) fits the model of its charge poorly, so its correction is less sure.", "H_S(-2) ended with another shape in rev-vdW-DF2 than it started with.", "At the charge +2, r²SCAN+rVV10 didn't hold a further hole at the defect."], "host_values": {"lattice_constants_Å": {"HSE06": [3.543, 4.653], "r²SCAN+rVV10": [3.533, 4.606], "rev-vdW-DF2": [3.67, 4.376]}, "bonds_in_HSE06_Å": {"Ge–S": [2.4, 2.41]}, "band_gap_eV": {"HSE06": 2.46, "screened hybrid": 3.46, "r²SCAN+rVV10": 1.98, "rev-vdW-DF2": 1.65, "r²SCAN+rVV10 with spin–orbit coupling": 1.96, "G₀W₀ from r²SCAN, on HSE06's structure": 3.44}, "valence_band_from_the_vacuum_eV": {"HSE06": -5.59, "screened hybrid": -6.14, "r²SCAN+rVV10": -5.34, "rev-vdW-DF2": -5.16, "r²SCAN+rVV10 with spin–orbit coupling": -5.34}, "static_screening_length_in_r²SCAN+rVV10_Å": 34.8, "carriers_trapped_by_the_perfect_sheet": {"about": "In the same cells and methods, the sheet with no defect was searched for a pair of holes or of electrons that traps itself, from joined atoms and broken bonds, and in HSE06 for a single carrier, from a few distortions. A positive depth means that they are lower trapped than in the band, and a negative one that the state is metastable. No barrier to trapping was calculated, and none of this was checked against a measurement.", "states": [{"carriers": "an electron", "structure_in_HSE06": "No bond is made or broken. The sheet bends by 0.1 Å across the cell. The largest moment is 0.28 μB, on Ge.", "transition": "(0/-1)", "below_the_conduction_band_eV": {"HSE06": -0.33, "screened hybrid": 0.19}}, {"carriers": "two electrons", "structure_in_HSE06": "One S lies 0.87 Å outwards and 0.64 Å sideways from a site of S, with 2 Ge at 2.31 Å. From it, that site's other neighbours are 1 Ge at 3.06 Å. Of the host's atoms, these have drawn apart: Ge–S from 2.41 to 3.12 Å and Ge–S from 2.41 to 3.13 Å. The sheet bends by 0.4 Å across the cell.", "transition": "(0/-2)", "below_the_conduction_band_eV": {"HSE06": -0.29, "screened hybrid": 0.2, "r²SCAN+rVV10": -0.5}}, {"carriers": "a hole", "structure_in_HSE06": "No bond is made or broken. The sheet bends by 0.2 Å across the cell. The largest moment is 0.40 μB, on Ge.", "transition": "(+1/0)", "above_the_valence_band_eV": {"HSE06": -0.45, "screened hybrid": 0.01}}, {"carriers": "two holes", "structure_in_HSE06": "One S lies 0.40 Å outwards and 1.13 Å sideways from a site of S, with 3 Ge at 2.27, 2.50 and 2.58 Å. From it, that site's other neighbours are 1 Ge at 4.03 Å. The sheet bends by 0.5 Å across the cell.", "transition": "(+2/0)", "above_the_valence_band_eV": {"HSE06": -0.61, "screened hybrid": -0.24, "r²SCAN+rVV10": -0.97}}]}, "formation_energy_eV_per_formula_unit": {"HSE06": -0.44, "r²SCAN+rVV10": -0.32, "rev-vdW-DF2": -0.46}}, "formation_energy_when_neutral_eV": {"from H₂ gas and α-S": {"HSE06": 2.26, "r²SCAN+rVV10": 2.24, "rev-vdW-DF2": 2.29}, "on the two limits": "They are lower bounds, since a guest's own compounds with the host's elements may form first, which can raise them by several eV.", "Ge-rich, with H from H₂ gas": {"HSE06": 1.82, "r²SCAN+rVV10": 1.92, "rev-vdW-DF2": 1.82}, "S-rich, with H from H₂ gas": {"HSE06": 2.26, "r²SCAN+rVV10": 2.24, "rev-vdW-DF2": 2.29}}, "charge_with_the_Fermi_level_at_mid_gap": {"HSE06": "0", "screened hybrid": "0", "r²SCAN+rVV10": "0", "rev-vdW-DF2": "0"}, "charges_stable_within_the_gap": {"HSE06": [1, 0, -1], "screened hybrid": [1, 0, -1]}, "charge_transition_levels": [{"transition": "(+1/0)", "from_the_vacuum_eV": {"HSE06": -4.53, "screened hybrid": -4.76, "r²SCAN+rVV10": -4.72, "rev-vdW-DF2": -4.46, "r²SCAN+rVV10 with spin–orbit coupling": -4.72}, "above_the_valence_band_eV": {"HSE06": 1.06, "screened hybrid": 1.39, "r²SCAN+rVV10": 0.62, "rev-vdW-DF2": 0.7, "r²SCAN+rVV10 with spin–orbit coupling": 0.62}, "below_the_conduction_band_eV": {"HSE06": 1.4, "screened hybrid": 2.07, "r²SCAN+rVV10": 1.36, "rev-vdW-DF2": 0.96, "r²SCAN+rVV10 with spin–orbit coupling": 1.34}}, {"transition": "(0/-1)", "caution": "Some of these results are doubtful; see the notes after them.", "from_the_vacuum_eV": {"HSE06": -3.87, "screened hybrid": -3.9, "r²SCAN+rVV10": -3.84, "rev-vdW-DF2": -3.96, "r²SCAN+rVV10 with spin–orbit coupling": -3.84}, "above_the_valence_band_eV": {"HSE06": 1.72, "screened hybrid": 2.25, "r²SCAN+rVV10": 1.49, "rev-vdW-DF2": 1.19, "r²SCAN+rVV10 with spin–orbit coupling": 1.49}, "below_the_conduction_band_eV": {"HSE06": 0.74, "screened hybrid": 1.21, "r²SCAN+rVV10": 0.49, "rev-vdW-DF2": 0.46, "r²SCAN+rVV10 with spin–orbit coupling": 0.46}, "notes_on_the_results": {"caution": ["At the charge -1, r²SCAN+rVV10 has another shape or spin than HSE06, and rev-vdW-DF2 starts from that. At the charge -1 the same atoms were 0.6 eV lower as another defect, in HSE06, which isn't counted."]}}, {"transition": "(-1/-2)", "caution": "Some of these results are doubtful; see the notes after them.", "from_the_vacuum_eV": {"HSE06": -2.49, "screened hybrid": -2.52, "r²SCAN+rVV10": -2.5, "rev-vdW-DF2": -2.51, "r²SCAN+rVV10 with spin–orbit coupling": -2.5}, "above_the_valence_band_eV": {"HSE06": 3.11, "screened hybrid": 3.63, "r²SCAN+rVV10": 2.84, "rev-vdW-DF2": 2.65, "r²SCAN+rVV10 with spin–orbit coupling": 2.83}, "below_the_conduction_band_eV": {"HSE06": -0.65, "screened hybrid": -0.17, "r²SCAN+rVV10": -0.86, "rev-vdW-DF2": -0.99, "r²SCAN+rVV10 with spin–orbit coupling": -0.88}, "notes_on_the_results": {"caution": ["In HSE06 and the screened hybrid the perfect sheet's own level for trapped electrons is deeper than this one or within 0.2 eV of it, so in this step the defect holds them little better, if at all. At the charge -1, r²SCAN+rVV10 has another shape or spin than HSE06, and rev-vdW-DF2 starts from that. At the charge -1 the same atoms were 0.6 eV lower as another defect, in HSE06, which isn't counted. At the charge -2 the same atoms were 0.7 eV lower as another defect, in r²SCAN+rVV10's rough search, which isn't counted."]}}], "agreement_of_the_methods": "HSE06, r²SCAN+rVV10 and rev-vdW-DF2 agree on the sign of the formation energy from the elements, and span 0.05 eV, or 2% of the largest. HSE06, screened hybrid, r²SCAN+rVV10 and rev-vdW-DF2 agree on its charge at mid-gap. From the vacuum, the 4 functionals' (+1/0) levels span 0.30 eV, or 12% of HSE06's gap. From the vacuum, the 4 functionals' (0/-1) levels span 0.12 eV, or 5% of HSE06's gap. From the vacuum, the 4 functionals' (-1/-2) levels span 0.03 eV, or 1% of HSE06's gap.", "states": [{"charge": 1, "method": "HSE06", "net_spin_μB": 0, "structure": "One Ge lies 1.33 Å inwards and 0.31 Å sideways from a site of Ge, with 1 H at 1.59 Å, 2 S at 2.30 Å and 1 Ge at 2.65 Å. One H lies 0.16 Å beyond the sheet's outer plane of atoms, leaning from its nearest atom, with 1 Ge at 1.59 Å. A site of S is empty, and around it Ge–Ge is 3.47 Å, against 3.54 Å in the perfect sheet. Those two sites are 2.41 Å apart. The sheet bends by 0.4 Å across the cell.", "Bader_charges_e": ["Ge +0.86", "H -0.37"], "one_electron_levels_in_the_gap_eV": {"HSE06": ["2.01: empty, 69% on Ge, 30% on S"], "r²SCAN+rVV10 with spin–orbit coupling": ["1.49 (×2): empty"]}, "charge_correction_eV": 0.65, "nearest_atoms": ["Ge -0.15 -0.11 0.12", "H -0.09 -0.69 1.61", "Ge -1.21 2.24 0.72", "S 1.76 -1.21 -0.55", "S -1.67 -1.65 -0.68", "Ge -1.81 -2.49 1.61", "Ge 1.86 -2.31 1.64", "Ge 2.10 3.10 1.29", "S 0.10 -3.91 1.24", "S -3.21 0.95 0.94", "Ge 3.60 0.35 -0.97", "Ge -3.40 -0.06 -1.24", "S 1.87 3.14 -1.06", "S -1.59 3.17 -1.41", "S 3.66 1.26 1.28"], "next_states_found": [{"higher_by_eV": {"HSE06": 0.1}, "net_spin_μB": 0, "structure": "One H lies 0.84 Å inwards and 0.55 Å sideways from a site of S, with 2 Ge at 1.77 and 1.81 Å. From it, that site's other neighbours are 1 Ge at 3.56 Å. Around a taken site of S, Ge–Ge has closed from 3.91 to 3.42 Å. The sheet bends by 0.3 Å across the cell."}]}, {"charge": 0, "method": "HSE06", "net_spin_μB": 1, "structure": "One Ge lies 0.65 Å inwards and 0.60 Å sideways from a site of S, with 1 H at 1.59 Å, 2 S at 2.43 and 2.47 Å and 2 Ge at 2.70 and 2.73 Å. One H lies 0.68 Å outwards and 1.38 Å sideways from a site of S, with 1 Ge at 1.59 Å. A site of Ge is empty, and around it S–S is 3.27 Å, against 3.54 Å in the perfect sheet. Those two sites are 2.41 Å apart. The sheet bends by 0.4 Å across the cell.", "largest_moments_μB": ["Ge 0.30", "Ge 0.23", "Ge 0.14", "S 0.06"], "Bader_charges_e": ["Ge +0.74", "H -0.37"], "one_electron_levels_in_the_gap_eV": {"HSE06": ["0.70: up, filled, 69% on Ge, 29% on S", "2.25: up, empty, 63% on Ge, 35% on S", "1.73: down, empty, 71% on Ge, 27% on S"], "r²SCAN+rVV10 with spin–orbit coupling": ["0.51: filled", "1.21: empty", "1.74: empty"]}, "nearest_atoms": ["Ge 0.00 0.30 0.59", "H -0.01 -0.48 1.98", "Ge -1.64 2.36 1.20", "Ge 1.67 2.35 1.27", "S 1.63 -1.21 -0.40", "S -1.64 -1.26 -0.40", "Ge 1.84 -2.25 1.77", "Ge -1.84 -2.27 1.76", "S 0.01 -3.78 1.38", "S 1.80 3.17 -0.96", "S -1.77 3.18 -1.02", "Ge -3.48 0.15 -1.00", "Ge 3.50 0.20 -0.97", "S -3.61 1.03 1.23", "S 3.64 1.03 1.27"], "next_states_found": [{"higher_by_eV": {"HSE06": 0.05}, "net_spin_μB": 1, "structure": "One Ge lies 1.41 Å inwards and 0.32 Å sideways from a site of Ge, with 1 H at 1.59 Å, 2 S at 2.31 Å and 1 Ge at 2.59 Å. One H lies 0.22 Å beyond the sheet's outer plane of atoms, leaning from its nearest atom, with 1 Ge at 1.59 Å. A site of S is empty, and around it Ge–Ge is 3.05 Å, against 3.54 Å in the perfect sheet. Those two sites are 2.41 Å apart. The sheet bends by 0.4 Å across the cell."}, {"higher_by_eV": {"HSE06": 0.14}, "net_spin_μB": 1, "structure": "One H lies 0.75 Å inwards and 0.60 Å sideways from a site of S, with 2 Ge at 1.77 Å. From it, that site's other neighbours are 1 Ge at 3.25 Å. Around a taken site of S, Ge–Ge has closed from 3.54 to 3.06 Å and Ge–Ge has closed from 3.91 to 3.35 Å."}]}, {"charge": -1, "method": "HSE06", "net_spin_μB": 0, "structure": "One Ge lies 0.22 Å inwards and 1.24 Å sideways from a site of Ge, with 2 S at 2.48 and 2.51 Å and 1 Ge at 2.71 Å. One H lies 0.06 Å outwards and 1.07 Å sideways from a site of S, with 1 Ge at 1.61 Å. From it, that site's other neighbours are 1 Ge at 2.90 Å. Those two sites are 2.41 Å apart. The sheet bends by 0.3 Å across the cell.", "Bader_charges_e": ["Ge +0.48", "H -0.40"], "one_electron_levels_in_the_gap_eV": {"HSE06": ["0.83: filled, 79% on Ge, 18% on S"], "r²SCAN+rVV10 with spin–orbit coupling": ["0.08 (×2): filled", "0.84 (×2): filled"]}, "charge_correction_eV": 0.67, "nearest_atoms": ["Ge 0.57 -0.46 1.02", "H -1.60 -0.25 1.11", "Ge -2.74 0.82 1.50", "S 0.88 1.27 -0.77", "Ge -0.47 -1.54 -1.23", "S 2.87 -1.29 0.57", "S -2.65 1.47 -0.83", "S -4.40 -0.88 1.11", "S -2.37 -3.06 -0.84", "Ge 1.05 -3.80 0.86", "Ge 4.41 0.40 1.16", "S 2.73 3.67 1.12", "Ge -2.43 -3.94 1.34", "S -0.82 3.74 1.13", "Ge 2.59 2.88 -1.16", "Ge -4.18 -1.53 -1.19"]}, {"charge": -2, "method": "HSE06", "net_spin_μB": 1, "structure": "One Ge lies 0.72 Å inwards and 0.96 Å sideways from a site of Ge, with 1 S at 2.39 Å and 2 Ge at 2.53 and 2.67 Å. From it, that site's other neighbours are 1 S at 3.48 Å. One H lies 0.80 Å from the sheet's middle plane, leaning from its nearest atom, with 1 Ge at 1.64 Å. A site of S is empty, and around it Ge–Ge is 3.59 Å, against 3.91 Å in the perfect sheet. Those two sites are 2.41 Å apart. The sheet bends by 0.4 Å across the cell.", "largest_moments_μB": ["Ge 0.39", "Ge 0.27", "S 0.09"], "Bader_charges_e": ["Ge +0.24", "H -0.41"], "one_electron_levels_in_the_gap_eV": {"HSE06": ["0.86: up, filled, 72% on Ge, 27% on S", "1.24: up, filled, 70% on Ge, 28% on S", "0.01: down, filled, 55% on S, 44% on Ge", "0.99: down, filled, 73% on Ge, 26% on S", "2.33: down, empty, 70% on Ge, 28% on S"], "r²SCAN+rVV10 with spin–orbit coupling": ["0.02: filled", "0.85: filled", "0.95: filled", "1.17: filled", "1.88: empty"]}, "charge_correction_eV": 2.57, "nearest_atoms": ["Ge 0.30 0.87 0.48", "H -0.85 -1.82 0.74", "Ge -0.52 -1.19 -0.74", "Ge -2.42 -3.39 1.01", "S 0.96 2.18 -1.40", "Ge -2.26 1.57 0.75", "Ge 1.16 -3.34 1.32", "S 1.29 -2.76 -0.95", "S 3.22 -0.76 1.44", "S -2.45 -3.21 -1.33", "S -0.61 -5.01 1.02", "S -3.82 -0.38 0.40", "S 2.85 4.27 0.93", "Ge 2.96 -1.01 -0.86", "Ge 4.79 0.96 1.50", "S -0.69 4.39 0.70", "S -2.42 2.35 -1.50"], "next_states_found": [{"higher_by_eV": {"HSE06": 0.03}, "net_spin_μB": 1, "structure": "One Ge lies 0.97 Å inwards and 0.83 Å sideways from a site of Ge, with 1 S at 2.37 Å and 3 Ge at 2.63, 2.69 and 2.82 Å. From it, that site's other neighbours are 1 S at 3.51 Å. One H lies 0.24 Å inwards and 1.38 Å sideways from a site of S, with 1 Ge at 1.63 Å. From it, that site's other neighbours are 1 Ge at 3.51 Å. Those two sites are 2.41 Å apart. Of the host's atoms, these have drawn apart: Ge–S from 2.41 to 3.00 Å. The sheet bends by 0.5 Å across the cell."}]}], "lowest_neutral_shapes_of_the_search": [{"method": "r²SCAN+rVV10, roughly, in the small cell", "above_the_lowest_eV": 0.0, "net_spin_μB": 1, "structure": "One Ge lies 0.69 Å inwards and 0.56 Å sideways from a site of S, with 1 H at 1.58 Å, 2 S at 2.43 and 2.52 Å and 2 Ge at 2.67 and 2.72 Å. One H lies 0.64 Å outwards and 1.35 Å sideways from a site of S, with 1 Ge at 1.58 Å. A site of Ge is empty, and around it S–S is 3.28 Å, against 3.53 Å in the perfect sheet. Those two sites are 2.40 Å apart. The sheet bends by 0.2 Å across the cell."}, {"method": "r²SCAN+rVV10, roughly, in the small cell", "above_the_lowest_eV": 0.05, "net_spin_μB": 1, "structure": "One H lies 0.79 Å inwards and 0.54 Å sideways from a site of S, with 2 Ge at 1.77 and 1.79 Å. From it, that site's other neighbours are 1 Ge at 3.22 Å. Around a taken site of S, Ge–Ge has closed from 3.90 to 3.37 Å."}, {"method": "r²SCAN+rVV10, roughly, in the small cell", "above_the_lowest_eV": 0.12, "net_spin_μB": 1, "structure": "One H lies 0.94 Å from the sheet's middle plane, leaning from its nearest atom, with 1 Ge at 1.64 Å. A site of S is empty, and around it Ge–Ge is 3.19 and 3.49 (×2) Å, against 3.53 and 3.90 Å in the perfect sheet."}, {"method": "r²SCAN+rVV10, roughly, in the small cell", "above_the_lowest_eV": 0.17, "net_spin_μB": 1, "structure": "One H lies 0.24 Å outwards and 0.98 Å sideways from a site of S, with 1 Ge at 1.60 Å. From it, that site's other neighbours are 2 Ge at 2.64 and 2.77 Å. Around a taken site of S, Ge–Ge has closed from 3.90 to 2.80 Å. The sheet bends by 0.2 Å across the cell."}], "run_times": ["r²SCAN+rVV10 single point in our DFT code (48 atoms): 17 s on 4 vCPUs (AMD EPYC).", "r²SCAN+rVV10 rough relaxations of the search, up to eight in turn, in our DFT code, 17 runs (48 atoms): 175 to 1,815 s each on 4 vCPUs (AMD EPYC 9755).", "relaxations with a learned potential, and not DFT (48 atoms): 5 s on one shared H100.", "r²SCAN+rVV10 single point in our DFT code, 6 runs (100 atoms): 40 to 138 s each on 16 vCPUs (AMD EPYC, AMD EPYC 9755, Intel Xeon, Intel Xeon 6975P-C).", "r²SCAN+rVV10 relaxation in our DFT code, 14 runs (100 atoms): 146 to 461 s each on 16 vCPUs (AMD EPYC 9755, Intel Xeon 6975P-C).", "HSE06 single point in our DFT code (100 atoms): 12 s on one H200.", "HSE06 relaxation in our DFT code, 16 runs (100 atoms): 13 to 43 s each on one H100.", "HSE06 search for a lower electronic state in our DFT code, 6 runs (100 atoms): 34 to 44 s each on one H100.", "r²SCAN+rVV10 search for a lower electronic state in our DFT code, 7 runs (100 atoms): 207 to 385 s each on 16 vCPUs (AMD EPYC 9755, Intel Xeon 6975P-C).", "screened hybrid single point in our DFT code (100 atoms): 31 s on one H200.", "screened hybrid single point with a search for a lower electronic state in our DFT code, 4 runs (100 atoms): 45 to 123 s each on one H100.", "rev-vdW-DF2 single point in our DFT code (100 atoms): 22 s on 16 vCPUs (AMD EPYC).", "rev-vdW-DF2 relaxation with a search for a lower electronic state in our DFT code, 4 runs (100 atoms): 166 to 525 s each on 16 vCPUs (AMD EPYC 9755).", "r²SCAN+rVV10 spin–orbit single point in our DFT code (100 atoms): 10 s on one H200.", "r²SCAN+rVV10 spin–orbit single point with a search for a lower electronic state in our DFT code, 4 runs (100 atoms): 13 to 35 s each on one H100."]}